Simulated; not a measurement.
{"formula": "Tl2Te3O7", "space_group": "P-1", "property": "lattice thermal conductivity", "of": {"temperature_K": 300}, "method": {"name": "the phonons' Boltzmann equation with three-phonon, four-phonon and isotope scattering, and wave-like tunnelling between branches, on forces from r²SCAN", "program": "The DFT code, phono3py 4.13 and FourPhonon 1.3, with our own scripts for the force constants", "known_error": "In our test of r²SCAN near 300 K on 7 crystals with such strongly damped phonons, it was typically a factor of 1.4 from the measured value, and mostly too low."}, "notes": ["The crystal is taken as perfectly ordered, and any mixing of its elements on one kind of site, as in a solid solution, would usually lower the conductivity, and greatly if their masses differ widely.", "The conductivity is a mean over directions, for the perfect lattice as it is at 0 K, whether or not that survives to this temperature.", "The force constants were fitted to the forces in 142 randomly displaced supercells, with Born charges found by perturbation theory with r²SCAN.", "The strongest bonds set the cubic forces' share, which says little of a loosely held atom.", "The carriers' medians are weighted by the heat that each mode carries, and that of the free path needn't be the product of the other two. These medians follow whichever modes still carry the heat, so more scattering can raise them.", "The carriers' speed along a direction is only its part that way, and the figures that name no direction are of the mean.", "Branches are counted from the lowest at each wavevector.", "The phonons' mesh has 245 wavevectors, and a listed mode's share of the heat is that of all its equivalent wavevectors together. The modes nearest Γ also stand for the longer waves that the mesh misses, so their shares, and those of the lowest frequencies, depend on the mesh. The four-phonon rates are sampled at random, so the lifetime and share of a mode that is scattered mostly that way can be far off.", "Tunnelling between branches is in the conductivity, and is left out of the shares of the heat and of the medians.", "An element's sites are numbered in the order in which the structure lists them.", "Wavevectors q are in the reciprocal axes of the conventional cell.", "The vibrations are calculated without spin–orbit coupling, which can shift them with such heavy atoms.", "The remaining notes are on the crystal's structure and ground state.", "The gap in r²SCAN is typically 20 to 30% too narrow, by our tests."], "caution": "Some of these results are doubtful; see the notes after them.", "values": {"conductivity_W_per_m_K": 0.61, "conductivity_by_axis_W_per_m_K": {"a": 0.8, "b": 0.6, "c": 0.51}, "principal_conductivities_W_per_m_K": [0.37, 0.63, 0.82], "isotopically_pure_conductivity_W_per_m_K": 0.61, "conductivity_in_100_nm_grains_W_per_m_K": 0.58, "conductivity_by_axis_within_one_100_nm_grain_W_per_m_K": {"a": 0.79, "b": 0.57, "c": 0.47}, "frequency_below_which_heat_is_carried_in_100_nm_grains_cm-1": {"50%": 46, "90%": 563}, "percent_of_heat_by_the_lowest_three_branches_in_100_nm_grains": 36, "lattice_thermal_diffusivity_mm2_per_s": 0.33, "isochoric_heat_capacity_MJ_per_m3_K": 1.85, "heat_carriers": {"median_free_path_nm": 1.5, "median_speed_km_per_s": 1.2, "median_lifetime_ps": 2.1, "percent_of_heat_capacity_that_carries_half_the_heat": 4.2}, "heat_carriers_along_the_best_direction": {"median_speed_km_per_s": 0.83, "median_lifetime_ps": 1.1, "percent_of_heat_capacity_that_carries_half_the_heat": 4.8}, "heat_carriers_along_the_worst_direction": {"median_speed_km_per_s": 0.77, "median_lifetime_ps": 4.4, "percent_of_heat_capacity_that_carries_half_the_heat": 0.39}, "frequency_below_which_heat_is_carried_cm-1": {"50%": 40, "90%": 406}, "percent_of_heat_by_frequency_cm-1": {"0 to 100": 68, "100 to 200": 9, "200 to 300": 7, "300 to 400": 6, "400 to 500": 1, "500 to 600": 3, "600 to 700": 5, "over 700": 2}, "percent_of_heat_by_branch": {"1": 14, "2": 20, "3": 7, "4": 4, "5": 4, "6": 2, "7 to 72": 49}, "modes_that_carry_the_most_heat": [{"branch": 2, "at": "q = (0, 0, 1/5)", "equivalent_wavevectors": 2, "frequency_cm-1": 10, "speed_km_per_s": 1.6, "lifetime_ps": 35, "percent_of_heat": 3.8}, {"branch": 2, "at": "q = (0, 1/7, 0)", "equivalent_wavevectors": 2, "frequency_cm-1": 11, "speed_km_per_s": 1.6, "lifetime_ps": 28, "percent_of_heat": 3.1}, {"branch": 3, "at": "q = (0, 0, 1/5)", "equivalent_wavevectors": 2, "frequency_cm-1": 16, "speed_km_per_s": 2.2, "lifetime_ps": 13, "percent_of_heat": 2.8}, {"branch": 1, "at": "q = (1/7, 0, −1/5)", "equivalent_wavevectors": 2, "frequency_cm-1": 13, "speed_km_per_s": 1.7, "lifetime_ps": 14, "percent_of_heat": 2.0}, {"branch": 2, "at": "q = (1/7, −1/7, 0)", "equivalent_wavevectors": 2, "frequency_cm-1": 13, "speed_km_per_s": 1.5, "lifetime_ps": 14, "percent_of_heat": 1.4}, {"branch": 1, "at": "q = (1/7, −1/7, 0)", "equivalent_wavevectors": 2, "frequency_cm-1": 10, "speed_km_per_s": 1.4, "lifetime_ps": 14, "percent_of_heat": 1.4}, {"branch": 2, "at": "q = (1/7, 0, −1/5)", "equivalent_wavevectors": 2, "frequency_cm-1": 14, "speed_km_per_s": 1.6, "lifetime_ps": 12, "percent_of_heat": 1.4}, {"branch": 1, "at": "q = (0, 1/7, 0)", "equivalent_wavevectors": 2, "frequency_cm-1": 10, "speed_km_per_s": 1.4, "lifetime_ps": 14, "percent_of_heat": 1.3}], "heat_capacity_weighted_anharmonic_linewidth_percent_of_frequency": 6.3, "cubic_forces_at_classical_thermal_displacements_percent_of_harmonic": 17, "four_phonon_percent_of_heat_carrying_phonons_scattering": 21, "tunnelling_percent_of_conductivity": 50}, "structure": {"cell": {"a": 6.881, "b": 7.507, "c": 10.036, "alpha": 92.34, "beta": 108.75, "gamma": 113.09}, "sites": [["Tl", "2i", 0.1132, 0.3522, 0.1719], ["Tl", "2i", 0.2964, 0.5448, 0.5661], ["Te", "2i", 0.1309, 0.8529, 0.232], ["Te", "2i", 0.264, 0.0134, 0.6638], ["Te", "2i", 0.4882, 0.7104, 0.9843], ["O", "2i", 0.0517, 0.9691, 0.3669], ["O", "2i", 0.1081, 0.7431, 0.6294], ["O", "2i", 0.1544, 0.647, 0.32], ["O", "2i", 0.2354, 0.6543, 0.032], ["O", "2i", 0.3242, 0.0334, 0.8673], ["O", "2i", 0.349, 0.4009, 0.8782], ["O", "2i", 0.4428, 0.0379, 0.3097]], "relaxed_in": "r²SCAN", "starting_structure": "a calculated one from the Materials Project"}, "ground_state": {"method": "r²SCAN", "program": "dft", "energy_above_hull_meV_per_atom": 0, "magnetic_order": "none"}, "notes_on_the_results": {"notes": ["The direction of the lowest principal value lies 38° from c.", "The conductivity would be 17% higher without four-phonon scattering, and unchanged in the relaxation-time approximation.", "Our own correction for the longest sound waves, which phono3py's mesh samples poorly, gives 6% of the conductivity.", "The grains' walls are taken to scatter every phonon. The conductivity in grains includes 0.31 W/(m K) of tunnelling, which was calculated again with the walls' scattering added to the modes' widths. The values by axis within one grain include tunnelling.", "Tunnelling isn't calculated again for the mean values without four-phonon scattering and with one isotope of each element, but is held at 0.31 W/(m K).", "By the fitted force constants, the lowest optical mode at Γ is 24 cm⁻¹, with 87% of its kinetic energy on Tl (72% on Tl2 and 15% on Tl1) and 10% on Te; and the lowest mode of the waves that double the cell, at q = (0, 0, 1/2), is 19 cm⁻¹, with 85% of its kinetic energy on Tl (84% on Tl2) and 11% on Te. Under 40 cm⁻¹ the fit can be off by tens of cm⁻¹, and can hide a weak instability. A mode can be low because its atoms are heavy, so these shares needn't show which atom is held most loosely.", "At 300 K its phonons are strongly damped. Heat then also shifts their frequencies, which is left out, and can change the value by a third or more.", "A separate calculation of its harmonic spectrum, by frozen waves, found no imaginary mode at its own wavevectors."]}, "run_times": {"this_property": ["Drawing of randomly displaced supercells: 7 s on 4 vCPUs (AMD EPYC).", "r²SCAN single point, 138 runs: from 6 s (72 atoms, 4 k-points) to 53 s (120 atoms, 2 k-points) on 16 vCPUs, summing to 29 min.", "r²SCAN single point, 8 runs (72 atoms, 2 k-points): 21 to 28 s each on 4 vCPUs (Intel Xeon), summing to 3.6 min.", "r²SCAN DFPT permittivity and Born charges with their ground state (24 atoms, 24 k-points, further k-points of its own for the field's response): 40 s on 16 vCPUs (AMD EPYC).", "phono3py and FourPhonon, phonon Boltzmann transport with three-phonon scattering and randomly sampled four-phonon processes, after a fit of force constants to given forces (24 atoms, 245 three-phonon q-points): 25 min on 16 vCPUs (AMD EPYC).", "Together these used 15 vCPU-hours."]}}